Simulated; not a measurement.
{"formula": "CaRh2Zn3", "space_group": "P6/mmm", "property": "optical response and colour of a metal", "method": {"name": "r²SCAN", "program": "dft", "known_error": "In our tests on 21 metals, its reflectance near 633 nm missed the measured one by 4 percentage points in the median, but by 19 to 28 in copper, TiN and AuAl₂, and in an earlier test by 38 in VN."}, "notes": ["The spectrum is that of independent particles, without local fields or spin–orbit coupling. The free electrons' damping isn't calculated, but taken as 0.1 eV. The transitions between bands are smeared by 0.1 eV, and their lifetimes, which would smooth peaks and dips, are left out.", "A reflectance is a flat surface's at normal incidence, and the colour is that of its mirror reflection in daylight. They and ε are means over polarisations. The film is free-standing and has that mean ε, and the sunlight is AM1.5G. The sphere is far smaller than the wavelength, and a value for a range is a mean over photon energy. The dip is the lowest clear local minimum from 390 to 750 nm, and its place is only rough.", "The lowest plasmon is taken as the first energy at which ε₁ rises through zero with an ε₂ under 2, or under 5 if that zero is sharp. The strongest peak of energy loss can lie far higher."], "caution": "The crystal's structure or ground state is in some doubt; see the notes after the results.", "values": {"unscreened_plasma_energy_of_free_electrons_eV": 3.32, "least_unscreened_plasma_energy_over_polarisations_eV": 2.74, "polarisation_of_plasmon_and_onset": "along c", "lowest_plasmon_eV": 6.31, "interband_onset_eV": null, "reflectance_percent": {"450 nm": 44, "550 nm": 47, "633 nm": 51, "650 nm": 53}, "permittivity_at_633_nm": {"ε1": -2.6, "ε2": 11}, "dip_in_reflectance": {"wavelength_nm": 450, "reflectance_percent": 44}, "interband_ε2": {"0.5 eV": 83, "0.75 eV": 45, "1 eV": 26, "1.25 eV": 27, "1.5 eV": 21, "2 eV": 11, "3 eV": 13, "5 eV": 5.4}, "plasmonic_quality_−ε1/ε2_at_633_nm": 0.23, "colour_CIELAB": {"L*": 74, "a*": 1, "b*": 2, "C*": 2}, "sunlight_absorbed_by_an_opaque_piece_percent": 44, "daylight_through_a_10_nm_film_percent": 34, "width_of_hyperbolic_range_eV": 0.0, "absorption_of_a_small_sphere_in_water_um2_per_um3": {"400 to 700 nm": 17, "700 to 1350 nm": 5.5}, "mean_interband_ε2_from_800_to_2500_nm": 37}, "structure": {"cell": {"a": 5.394, "c": 4.015}, "sites": [["Ca", "1a", 0, 0, 0], ["Rh", "2c", "1/3", "2/3", 0], ["Zn", "3g", 0.5, 0, 0.5]], "relaxed_in": "r²SCAN", "starting_structure": "a calculated one from the Open Quantum Materials Database"}, "ground_state": {"method": "r²SCAN", "program": "dft", "energy_above_hull_meV_per_atom": 41, "magnetic_order": "none"}, "notes_on_the_results": {"notes": ["The free electrons' plasma energy is 3.32 eV (2.7 across c and 4.3 along c). The plasmon is given for light polarised along c, where the crystal conducts best. With the transitions between bands, the lowest plasmon lies at 6.31 eV, where that polarisation's ε₁ rises through zero and ε₂, with the free electrons' part, is 1.8. By axis, the lowest plasmons are: none under 8 eV (a zero at 0.89 eV is too damped) across c and 6.31 eV along c.", "For light polarised along c, the ε₂ of the transitions between bands is already over 1 at 0.3 eV, the lowest energy that is looked at, so no onset is given. A clear window, in which it stays under 1 just above the plasmon, is looked for only where the plasmon lies under 5 eV.", "At 633 nm, by axis, ε is 2.0 + 11i across c and −12 + 12i along c. Depending on the polarisation, it reflects 41% across c and 70% along c, a contrast of 29 points.", "The absorption of a small sphere of it in water has no strong, clear peak between 0.5 and 5 eV, but rises to 101 μm² per μm³ by 5 eV. The sphere's plasmon needs ε₁ near −3.5 and a small ε₂.", "From 1.79 eV to 3.42 eV, ε₁ is negative for one polarisation and positive for another, and that is the widest of several such stretches. But to count as hyperbolic it has to be larger in size than ε₂ in both, and no such range is 0.05 eV wide. Within that stretch it comes nearest at 2.92 eV, where ε is 4.5 + 11i across c and −8.3 + 17i along c.", "The remaining notes are on the crystal's structure and ground state.", "The crystal lies 41 meV per atom above another structure of this formula, one built by analogy with a form of CaRh₂Cd₃, in space group P6/mmm too but with its atoms arranged differently."]}, "run_times": {"this_property": ["r²SCAN single point with independent-particle optics (6 atoms, 704 k-points, 87 bands, k·p interpolation between the k-points): 63 s on 4 vCPUs (AMD EPYC)."]}}